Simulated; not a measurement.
{"formula": "Sr3Au8Sn3", "space_group": "Pnnm", "property": "optical response and colour of a metal", "method": {"name": "r²SCAN", "program": "dft", "known_error": "In our tests on 21 metals, its reflectance near 633 nm missed the measured one by 4 percentage points in the median, but by 19 to 28 in copper, TiN and AuAl₂, and in an earlier test by 38 in VN."}, "notes": ["The spectrum is that of independent particles, without local fields or spin–orbit coupling. The free electrons' damping isn't calculated, but taken as 0.1 eV. The transitions between bands are smeared by 0.1 eV, and their lifetimes, which would smooth peaks and dips, are left out.", "A reflectance is a flat surface's at normal incidence, and the colour is that of its mirror reflection in daylight. They and ε are means over polarisations. The film is free-standing and has that mean ε, and the sunlight is AM1.5G. The sphere is far smaller than the wavelength, and a value for a range is a mean over photon energy.", "r²SCAN puts the filled d bands of Au too high, so any transitions from them begin too low, in a true metal by some tenths of an eV.", "The lowest plasmon is taken as the first energy at which ε₁ rises through zero with an ε₂ under 2, or under 5 if that zero is sharp. The strongest peak of energy loss can lie far higher. Over 8 eV ε₁ often grazes zero, so the plasmon can be many eV wide, and another zero could have counted. Its energy hasn't been tested against measurement."], "structure": {"cell": {"a": 9.699, "b": 14.358, "c": 4.69}, "sites": [["Sr", "2a", 0, 0, 0], ["Sr", "4g", 0.0054, 0.3038, 0], ["Au", "4g", 0.1961, 0.4972, 0], ["Au", "4g", 0.278, 0.1244, 0], ["Au", "4g", 0.2826, 0.8644, 0], ["Au", "4g", 0.3812, 0.3465, 0], ["Sn", "2d", 0, 0.5, 0.5], ["Sn", "4g", 0.3422, 0.6732, 0]], "relaxed_in": "r²SCAN", "starting_structure": "a measured one from the Crystallography Open Database"}, "values": {"unscreened_plasma_energy_of_free_electrons_eV": 3.06, "least_unscreened_plasma_energy_over_polarisations_eV": 2.07, "polarisation_of_plasmon_and_onset": "along c", "lowest_plasmon_eV": 11.29, "interband_onset_eV": null, "reflectance_percent": {"450 nm": 54, "550 nm": 60, "633 nm": 61, "650 nm": 62}, "permittivity_at_633_nm": {"ε1": -6.6, "ε2": 20}, "interband_ε2": {"0.5 eV": 71, "0.75 eV": 55, "1 eV": 42, "1.25 eV": 31, "1.5 eV": 26, "2 eV": 19, "3 eV": 9.7, "5 eV": 5.1}, "plasmonic_quality_−ε1/ε2_at_633_nm": 0.34, "colour_CIELAB": {"L*": 82, "a*": 0, "b*": 5, "C*": 5}, "sunlight_absorbed_by_an_opaque_piece_percent": 38, "daylight_through_a_10_nm_film_percent": 26, "width_of_hyperbolic_range_eV": 0.0, "absorption_of_a_small_sphere_in_water_um2_per_um3": {"400 to 700 nm": 20, "700 to 1350 nm": 4.8}, "mean_interband_ε2_from_800_to_2500_nm": 43}, "ground_state": {"method": "r²SCAN", "program": "dft", "energy_above_hull_meV_per_atom": 0, "magnetic_order": "none"}, "notes_on_the_results": {"notes": ["The free electrons' plasma energy is 3.06 eV (2.7 along a, 2.1 along b and 4.1 along c). The plasmon is given for light polarised along c, where the crystal conducts best. That polarisation's ε₁ first rises through zero at 1.18 eV, but with an ε₂ of 29 that is too damped to count as a plasmon. The lowest zero that is sharp, or has little loss, is the plasmon at 11.29 eV.", "For light polarised along c, the ε₂ of the transitions between bands is already over 1 at 0.3 eV, the lowest energy that is looked at, so no onset is given. A clear window, in which it stays under 1 just above the plasmon, is looked for only where the plasmon lies under 5 eV.", "At 633 nm, depending on the polarisation, it reflects 65% along a, 57% along b and 62% along c, a contrast of 8 points.", "The absorption of a small sphere of it in water has no strong, clear peak between 0.5 and 5 eV, but rises to 81 μm² per μm³ by 5 eV. The sphere's plasmon needs ε₁ near −3.5 and a small ε₂.", "From 0.3 eV, the lowest energy that is looked at, to 0.90 eV, ε₁ is negative for one polarisation and positive for another, and that is the widest of several such stretches. But to count as hyperbolic it has to be larger in size than ε₂ in both, and no such range is 0.05 eV wide. Within that stretch it comes nearest at 0.68 eV, where ε is −9.0 + 85i along a, 12 + 56i along b and −16 + 38i along c."]}, "run_times": {"this_property": ["r²SCAN single point with independent-particle optics (28 atoms, 135 k-points, 212 empty bands, k·p interpolation between the k-points): 1.7 h on 16 vCPUs (AMD EPYC)."]}}